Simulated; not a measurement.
{"film": "amorphous In–Ga–Zn oxide (In:Ga:Zn = 3:1:2)", "defect": "two H in an oxygen vacancy", "series": "Pairs of H in oxygen vacancies in amorphous In–Ga–Zn oxide (In:Ga:Zn = 3:1:2), from site to site", "method": "Plane-wave PAW DFT in our DFT code, at the one k-point (¼, ¼, ¼) and at the film's own fixed lattice. r²SCAN found the structures, with the middle of a smooth cutoff at 330 eV in the searches and then at 540 eV. HSE06, DD-PBE0 and HISS are single points at those structures, at 510 eV. DD-PBE0 has 1/ε∞ = 0.26 of exact exchange, by the film's calculated ε∞, and HISS is a double range-separated hybrid. An even number of electrons was relaxed without spin, and then tested for a lower magnetic state in r²SCAN, but in the hybrids only at saddles with a narrow gap. \"HSE06, relaxed\" is no single point, but has each structure converged again in HSE06. At each charge DFT relaxed starting structures about the site, and for a full shell that stayed there a learned potential proposed more. The lowest form at the site was taken, which needn't be the lowest in the cell. Where hops were searched, it then settled, step by step, into any lower minimum that it reaches with its electrons kept, either over less than 0.2 eV or, if that minimum is no hop away, by a way no higher than its lowest hop. Values are for the settled form unless they say otherwise. At charge 0 only forms with both H on metals were searched, and others may lie lower. At +2, which was searched less widely, the pair is H₂, or one H on metal with a hydroxyl near it. A formation energy has the Fermi level at the conduction edge, counts O from ½O₂ and H from ½H₂ at rest, and has Kumagai and Oba's correction for a charge's images. A level (q/q′) is the Fermi level at which those charges tie. Levels are counted from the same method's conduction edge in the perfect cell, with its atoms at rest, so a negative one is in the gap and a positive one in the band. That edge is at Γ, from a 2×2×2 mesh. Electrons that spread over more than a quarter of the atoms are the band's, and give no value. Atoms' shares and charges, lengths and harmonic wavenumbers are r²SCAN's. A free energy adds the ideal gas and three modes for each atom that comes or goes, and no other change in the film's vibrations or edges. To see whether the glass itself had relaxed, each full shell's form was undone, with any missing O put back in the best of up to 25 holes. A form one hop away wasn't, and may include such a gain. It's the end of one of the lowest few hops, and others may end lower. In, Ga and Zn count as bonded to O within 2.65, 2.35 and 2.5 Å, and to H within 2.45, 2.2 and 2.25. A bond to O is broken or made if it passes that by 0.15 Å on both sides. Coordinates are in Å from the O, the vacant site, the H or the middle of two H.", "film's_making": "The film is modelled by 7 cubic, periodic and stoichiometric cells of 168 atoms, with no surface and no hydrogen of their own. A learned potential cooled each from a melt, at 10 K/ps from 1,900 to 700 K, at no pressure. 1 more of this film's cells was dropped for beginning to crystallise. r²SCAN relaxed the cells to zero pressure, though a cube keeps a shear stress of about 1 GPa, and aged them: it put a vacancy (neutral, and +2) or a proton at each O, or a hydride beside each metal atom, relaxed, undid that and relaxed again, and kept any form that was over 0.04 eV lower with no O–O or metal–metal bond. A wider search can still find lower ones. A sputtered or ALD film isn't made so, and its structure may differ.", "known_errors": "At 34 sites r²SCAN's search was repeated with twice the effort and another seed. Of their 60 forms, 49 kept their energy within 0.05 eV. Seven came out lower, by up to 0.4 eV (about 30% of r²SCAN's gap), and four higher, by up to 0.75. Forms in five compositions were relaxed again in cells eight times as large, in r²SCAN at the lower cutoff and with no new search. Some bare vacancies then gave their electrons to the band, and fell by 0.4 to 1.5 eV (30% of r²SCAN's gap or more), so the small cell can hold forms that a film wouldn't. They were all three neutral ones whose filled level lay within 0.3 eV of the conduction edge, three of 13 from there to 0.7, and seven of nine at +1 within 0.6, but none of 13 deeper forms. With electrons kept at the defect, 39 levels moved by 0.05 eV (root mean square; 4% of that gap), and 81 formation energies by 0.06, but 20 others, in which more than five atoms move over 0.5 Å, by 0.18 (15%). At the same structures, 16 r²SCAN levels differed in VASP by 0.04 eV, and 40 formation energies by 0.07 (root mean squares; 3 and 5% of the gap). From each method's conduction edge, 29 levels lay on average 0.57 eV higher in r²SCAN than in the RPA with G₀W₀'s edge, and 0.40 higher in HSE06 (19 and 14% of G₀W₀'s gap). DD-PBE0's and HISS's differed from the RPA's by 2 and 5% of it (root mean squares), though their gaps are 17% wider.", "lab_check": "We found no measured thermodynamic level or formation energy of this defect in an amorphous film, so those and their trends with composition are unchecked. HSE06's gap of amorphous InGaZnO₄ is 21% under measured ones, and DD-PBE0's and HISS's are 8 to 9% over.", "cell": {"atoms": "In36 Ga12 Zn24 O96", "side_Å": 12.86, "film's_density_g/cm³": 6.19}, "site": "cell 6, site 148 (InZn2), an O that was chosen at random, apart from its cell's others", "that_O_in_the_perfect_film": {"its_metals_(and_how_many_O_each_has)": "Zn at 1.93 Å (4 O), Zn at 1.94 Å (4 O), In at 2.05 Å (6 O)", "Bader_charge_e": -1.28, "electron's_potential_energy_over_the_mean_at_O_eV": 0.22, "atoms_within_3.5_Å_xyz": "O 0.00 0.00 0.00; Zn -1.59 -0.16 -1.08; Zn -0.71 0.12 1.80; In 1.44 -1.46 0.04; O -1.81 1.74 -1.54; O -1.40 1.94 1.96; In 0.07 2.46 -1.92; O 3.11 0.03 0.39; O 0.88 -2.35 1.94; O -3.21 -0.07 0.08; O 2.05 -1.25 -2.22; O 2.09 1.82 -1.75; O -1.93 -1.36 2.32; O 0.46 -3.15 -1.05; O 2.07 2.20 1.51; O -1.88 -1.55 -2.35; O 0.68 0.07 3.32; Ga 2.91 1.84 -0.11; Zn -0.84 -2.98 1.62"}, "cell's_gap_eV": {"r²SCAN": 1.11, "HSE06": 2.2, "DD-PBE0": 2.98, "HISS": 3.09, "HSE06, relaxed": 2.25}, "calculated_static_permittivity_in_the_correction": 13.9, "charges": [{"charge": "+2", "starting_structures": "31", "hydrogen_is": "one H on metal and a hydroxyl", "hydrogen": [{"nearest_O_Å": 2.893, "its_metals": "Zn at 1.84 Å (3 O), Zn at 1.88 Å (3 O), In at 2.08 Å (5 O)", "other_H_Å": 3.015, "Bader_charge_e": -0.48}, {"nearest_O_Å": 0.993, "next_O_Å": 1.72, "between_those_O_Å": 2.7, "nearest_O's_metals": "Zn at 1.92 Å (4 O), In at 2.18 Å (7 O), In at 2.57 Å (6 O)", "other_H_Å": 3.015, "Bader_charge_e": 0.61}], "from_the_chosen_site_Å": 1.76, "film's_change": {"furthest_move": "O by 0.46 Å", "bonds_broken": "1 In–O"}, "atoms_within_3.5_Å_xyz": "H 0.86 1.18 0.39; H -0.86 -1.18 -0.39; Zn -0.60 1.32 -0.72; O -0.83 -0.21 -1.81; O -0.99 -1.85 0.33; Zn 0.06 -1.54 1.91; O 1.55 -1.75 -0.77; In 2.48 -0.11 0.33; Zn 0.25 1.49 2.14; O -2.19 1.40 0.39; O -1.00 0.04 2.57; O 1.80 -0.88 2.19; In 1.17 -1.03 -2.69; In -2.76 -0.32 1.39; Ga -2.69 -0.30 -1.97; O -0.74 3.14 -1.27", "H's_wavenumbers_cm⁻¹": [3135, 1164, 1065, 928, 900, 697], "formation_energy_eV": {"r²SCAN": 2.2, "HSE06": 2.32, "DD-PBE0": 3.01, "HISS": 3.24, "HSE06, relaxed": 2.39}, "of_which_the_images'_correction_in_r²SCAN_eV": 0.38, "to_add_for_a_free_energy_eV": {"for its O, against 0.2 bar of O₂": {"100 °C": -0.39}, "for its H, against 0.05 bar of H₂": {"100 °C": 0.72}, "note": "Those two gases can't be in equilibrium together. In H₂, water sets a far lower potential for O, which wasn't calculated."}}, {"charge": "+1", "starting_structures": "2, of which 2 gave electrons to the conduction band", "no_form": "r²SCAN found none here, and the hybrids weren't tried."}, {"charge": "0", "starting_structures": "39", "hydrogen_is": "two H on metals", "hydrogen": [{"nearest_O_Å": 2.831, "its_metals": "Zn at 1.66 Å (3 O), In at 1.88 Å (5 O)", "other_H_Å": 2.307, "Bader_charge_e": -0.44}, {"nearest_O_Å": 2.42, "its_metals": "Zn at 1.62 Å (3 O), In at 2.07 Å (6 O)", "other_H_Å": 2.307, "Bader_charge_e": -0.48}], "from_the_chosen_site_Å": 0.67, "film's_change": {"furthest_move": "O by 0.58 Å", "move_over_0.5_Å": "1 O", "bonds_made": "1 In–O"}, "atoms_within_3.5_Å_xyz": "H 0.24 0.36 1.07; H -0.24 -0.36 -1.07; In 1.37 -1.08 0.64; Zn -1.78 0.12 -0.91; Zn -0.72 0.46 2.42; O 2.07 -0.83 -1.63; O 0.46 -2.77 -0.43; O -1.81 2.08 -1.04; In 0.07 -1.97 -2.34; O 1.97 2.16 -1.12; O -3.14 0.24 0.50; O 3.07 0.41 0.96; In 0.02 2.92 -1.44; Ga 2.02 0.83 -2.44; O 0.36 1.31 -3.06; O 0.84 -2.02 2.54; O -2.33 -1.25 -2.20", "H's_wavenumbers_cm⁻¹": [1630, 1532, 1046, 874, 708, 487], "formation_energy_eV": {"r²SCAN": 4.18, "HSE06": 4.01, "DD-PBE0": 4.01, "HISS": 4.17, "HSE06, relaxed": 3.99}, "to_add_for_a_free_energy_eV": {"for its O, against 0.2 bar of O₂": {"100 °C": -0.39}, "for its H, against 0.05 bar of H₂": {"100 °C": 0.62, "250 °C": 0.86}, "note": "Those two gases can't be in equilibrium together. In H₂, water sets a far lower potential for O, which wasn't calculated."}}], "level_(+2/0)_from_the_conduction_edge_eV": {"r²SCAN": 0.99, "HSE06": 0.84, "DD-PBE0": 0.5, "HISS": 0.47, "HSE06, relaxed": 0.8}, "stable_charge_at_the_conduction_edge,_before_any_hop": {"r²SCAN": "+2", "HSE06": "+2", "DD-PBE0": "+2", "HISS": "+2", "HSE06, relaxed": "+2"}, "those_methods_agree_on_it": true, "formation_energy_of_this_site's_vacancy_with_no_H,_before_any_settling_elsewhere,_by_charge_eV": {"+2": {"r²SCAN": 3.45, "HSE06": 3.51, "DD-PBE0": 4.21, "HISS": 4.58, "HSE06, relaxed": 3.56}, "0": {"r²SCAN": 3.48, "HSE06": 3.3, "DD-PBE0": 3.33, "HISS": 3.75, "HSE06, relaxed": 3.29}}, "energy_of_filling_it_from_H₂,_for_each_H,_with_electrons_at_the_conduction_edge_eV": {"from charge 0 to 0": {"r²SCAN": 0.35, "HSE06": 0.36, "DD-PBE0": 0.34, "HISS": 0.21, "HSE06, relaxed": 0.35}, "from charge +2 to 0": {"r²SCAN": 0.37, "HSE06": 0.25, "DD-PBE0": -0.1, "HISS": -0.2, "HSE06, relaxed": 0.22}}, "note_on_the_runs": "A run of rough relaxations has up to four, with the time of all and the steps of the longest.", "run_times": ["rough r²SCAN relaxations of a search, in our DFT code, 23 runs (168 to 169 atoms): 51 to 545 s each on 8 vCPUs (AMD EPYC).", "relaxations with a learned potential, and not DFT, 2 runs (169 atoms): 9 s each on one shared H100.", "r²SCAN relaxation and single point, in our DFT code, 3 runs (168 to 169 atoms): 165 to 220 s each on 8 vCPUs (AMD EPYC).", "single points in HSE06, DD-PBE0, HISS, with the search for lower states, in our DFT code, 3 runs (168 to 169 atoms): 40 to 59 s each on one H200.", "HSE06 relaxation and single point, in our DFT code, 3 runs (168 to 169 atoms): 21 to 32 s each on one H200.", "r²SCAN force constants by finite differences, in our DFT code, 3 runs (168 to 169 atoms): 245 to 530 s each on 8 vCPUs (AMD EPYC).", "the molecule O₂ in each method, in our DFT code (2 atoms): 46 s on one H200.", "the molecule H₂ in each method, in our DFT code (2 atoms): 46 s on one H200.", "single points in r²SCAN, HSE06, DD-PBE0, HISS, with the search for lower states, in our DFT code (168 atoms): 137 s on one H200.", "single points in HSE06, with the search for lower states, in our DFT code (168 atoms): 41 s on one H200."]}